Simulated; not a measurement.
{"formula": "Be2Ge2AsP3", "space_group": "C2", "property": "self-trapping of a carrier as a small polaron", "of": {"carrier": "hole"}, "method": {"name": "r²SCAN supercell at one k-point, searched from several distortions in PBEsol, with the carrier's self-interaction avoided by taking its energy from an orbital of the distorted, neutral cell and its forces from a run with a twentieth of it", "program": "VASP 6.6.1, with our DFT code for the permittivities", "known_error": "In 34 cases in oxides and halides, of which only three were free holes, it agreed with measurement on whether a carrier traps itself."}, "notes": ["A starting distortion around a single atom was calculated for P and As, and for no other element.", "Only a few of the crystal's bonds and sites were distorted, so a trap elsewhere isn't ruled out."], "structure": {"cell": {"a": 11.739, "b": 5.235, "c": 5.241, "beta": 116.47}, "sites": [["Be", "4c", 0.1283, 0, 0.87], ["Ge", "4c", 0.1265, 0.513, 0.3815], ["As", "2a", 0, 0.2265, 0], ["P", "2b", 0, 0.7838, 0.5], ["P", "4c", 0.2499, 0.2571, 0.7739]], "relaxed_in": "r²SCAN", "starting_structure": "a calculated one from the Open Quantum Materials Database"}, "values": {"trapping_energy_eV": 0.0}, "ground_state": {"method": "r²SCAN", "program": "our DFT code", "energy_above_hull_meV_per_atom": 4, "magnetic_order": "none"}, "notes_on_the_results": {"notes": ["The supercell has 48 atoms, and its images lie 9.8 Å apart. In that cell, at one mean-value k-point, away from Γ, VASP relaxed three starting distortions with PBEsol, in which none bound the hole, and then the likeliest of them with r²SCAN. In r²SCAN, at that k-point, the undistorted cell's highest filled orbital is 43% on P, 29% on As, 17% on Ge and 12% on Be, counting only what lies within spheres about the atoms.", "No self-trapped hole was found. From the likeliest starting structure it spread too far to count as localised in both functionals, even when the forces that it exerts on the atoms were artificially increased. So the trapping energy is given as 0. A large polaron, wider than the cell, isn't ruled out.", "The remaining notes are on the crystal's structure and ground state.", "At its size, the gap in r²SCAN is typically 20 to 40% too narrow, by our tests, and can be under half the real one."]}, "run_times": {"this_property": ["Our DFT code, r²SCAN single point, 2 runs (8 atoms): 6 s (72 k-points) and 11 s (245 k-points) on 4 vCPUs (AMD EPYC).", "Our DFT code, r²SCAN DFPT Γ-point phonons, permittivity and Born charges with their ground state (8 atoms, 147 k-points, 9×9×9 k-mesh for the density and further k-points of its own for the field's response): 51 s on 16 vCPUs (AMD EPYC)."]}}